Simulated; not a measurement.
{"formula": "TiV2W", "space_group": "F-43m", "property": "orbital make-up of the electronic states", "method": {"name": "r²SCAN, with Löwdin's projections of the states", "program": "our DFT code", "known_error": "In our tests on 61 crystals, our DFT code and VASP agreed within 0.05 eV on a centre and 1 point on a share nine times in ten, but another choice of orbitals often changes a share by 10 to 60% of itself, and typically moves a centre by 0.1 eV, or by 0.3 for an early metal's d and 0.7 for a metal's p."}, "notes": ["Our DFT code projects the states on free atoms' orbitals, made orthogonal by Löwdin's method, and our own script averages over energy, so counts and shares are approximate.", "A shell's centre is the mean energy of the middle 80% of its filled states, over all its element's atoms, and its marks are the means around their 10% and 90% points. Its count includes its share of the bonds, so a formally empty shell has one too.", "Energies are from the Fermi level, and states are counted down to −17 eV. A shell may have gaps between its marks, so its centre is a mean and needn't be a level. Weight in a distant band can pull a mark far out, and the centre too.", "Densities of states are of both spins, and are converged to about 5%, except beside narrow peaks and in dips. Those at the Fermi level are averaged over about 0.1 eV, so beside a steep edge they take in its tail.", "The rest of the states lies in shells that aren't named, such as most elements' outer s, or in no orbital, as between the atoms. Most metals' empty p shells aren't projected on, so their neighbours' counts and shares take in part of that weight.", "These states are calculated without spin–orbit coupling, which would split W 5d.", "The remaining notes are on the crystal's structure and ground state.", "r²SCAN can give a metal moments that are too large, or that the real one lacks, and can choose the wrong order.", "r²SCAN's large moments on V made several metals' volumes over 5% too large in our tests."], "caution": "The crystal's structure or ground state is in some doubt; see the notes after the results.", "values": {"filled_shells": {"Ti 3d": {"electrons_per_atom": 3.0, "centre_eV": -1.55, "lower_mark_eV": -3.3, "upper_mark_eV": -0.3}, "V 3d": {"electrons_per_atom": 3.9, "centre_eV": -1.44, "lower_mark_eV": -3.1, "upper_mark_eV": -0.4}, "W 5d": {"electrons_per_atom": 5.2, "centre_eV": -1.84, "lower_mark_eV": -3.3, "upper_mark_eV": -0.5}}, "states_at_the_fermi_level_per_eV_per_atom": 0.93, "mean_states_per_eV_per_atom_in_ranges_from_the_fermi_level": {"−1.5 to 0 eV": 1.52, "−0.3 to 0 eV": 1.12, "0 to 0.3 eV": 0.82, "0 to 1.5 eV": 0.72}, "shares_at_the_fermi_level_percent": {"V 3d": 44, "Ti 3d": 20, "W 5d": 16, "the rest": 21}, "states_at_the_fermi_level_per_eV_per_atom_of_its_element": {"Ti 3d": 0.73, "V 3d": 0.81, "W 5d": 0.59}}, "structure": {"cell": {"a": 6.21}, "sites": [["Ti", "4a", 0, 0, 0], ["V", "4b", 0.5, 0.5, 0.5], ["V", "4c", 0.25, 0.25, 0.25], ["W", "4d", 0.75, 0.75, 0.75]], "relaxed_in": "r²SCAN", "starting_structure": "a calculated one from the Open Quantum Materials Database"}, "ground_state": {"method": "r²SCAN", "program": "our DFT code", "energy_above_hull_meV_per_atom": 56, "magnetic_order": "antiferromagnetic"}, "notes_on_the_results": {"notes": ["Within 1.5 eV of the Fermi level the density of states, per eV and atom and averaged over about 0.1 eV, is highest (1.92) at −0.55 eV. It stays above half of that from −1.88 to −0.03 eV, which reaches beyond those 1.5 eV. Within 1.5 eV of the Fermi level it is lowest (0.48) at +1.05 eV.", "The remaining notes are on the crystal's structure and ground state.", "Another structure of this formula, one built by analogy with a form of TiWMn₂, in space group Fm-3m, lies 32 meV per atom below the crystal.", "In its magnetic order, a distortion strains the crystal by up to 1.0% and shifts atoms by up to 0.01 Å, which is averaged out in the structure that is given."]}, "run_times": {"this_property": ["Our DFT code, r²SCAN single point with density of states (8 atoms, 10×10×10 k-mesh, 18×18×18 k-mesh for the density of states, spin-polarised): 59 s on 16 vCPUs (AMD EPYC)."]}}